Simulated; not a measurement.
{"formula": "C14H14IN3", "space_group": "P-1", "property": "effective masses", "method": {"name": "r²SCAN+rVV10 without spin–orbit coupling or phonons, as the bare bands' conductivity masses, averaged over each edge's carriers at 300 K", "program": "The DFT code and BoltzTraP2 26.3.1"}, "notes": ["A carrier's mass is the harmonic mean over directions.", "The distance to the next band is the least at one k-point, among the states within 0.1 eV of the edge.", "Spin–orbit coupling on its heavy atoms can change the masses markedly.", "Values are capped at 50 mₑ. A heavier mass is only rough, and the interpolation's noise can make it far too light.", "Coordinates of k are in the reciprocal axes of the conventional cell.", "The remaining notes are on the crystal's structure and ground state.", "With spin–orbit coupling a gap in r²SCAN+rVV10 is usually too narrow, so it needn't be nearer the real one than the gap without."], "caution": "The crystal's structure or ground state is in some doubt; see the notes after the results.", "values": {"electron_mass_mₑ": 3.6, "electron_masses_by_direction_mₑ": {"at 18° from [11−1]": 1.8, "at 17° from b": 3.7, "at 22° from [1−11]": 46}, "electron_density_of_states_mass_mₑ": 4.6, "effective_density_of_conduction_states_at_300_K_per_cm3": 2.4e+20, "conduction_bottom_at": "zone-boundary point k = (0.5, 0.5, 0.5)", "distance_to_the_next_conduction_band_eV": 0.14, "hole_mass_mₑ": 11, "hole_masses_by_direction_mₑ": {"along a": 4.4, "at 17° from the normal to the ab plane": 26, "at 5° from the normal to the ac plane": "over 50"}, "hole_density_of_states_mass_mₑ": 15, "effective_density_of_valence_states_at_300_K_per_cm3": 1.4e+21, "valence_top_at": "near k = (−0.02, 0.32, 0.06)", "distance_to_the_next_valence_band_eV": 0.0}, "structure": {"cell": {"a": 7.519, "b": 9.856, "c": 9.978, "alpha": 65.11, "beta": 73.58, "gamma": 76.7}, "sites": [["C", "2i", 0.0181, 0.4001, 0.2646], ["C", "2i", 0.1365, 0.6999, 0.0044], ["C", "2i", 0.2069, 0.5525, 0.0172], ["C", "2i", 0.2124, 0.8128, 0.8732], ["C", "2i", 0.2335, 0.0781, 0.3185], ["C", "2i", 0.2427, 0.9236, 0.3874], ["C", "2i", 0.2601, 0.1468, 0.1609], ["C", "2i", 0.2669, 0.3077, 0.0775], ["C", "2i", 0.2896, 0.0543, 0.0798], ["C", "2i", 0.2972, 0.9007, 0.155], ["C", "2i", 0.288, 0.6726, 0.3813], ["C", "2i", 0.3446, 0.5167, 0.9028], ["C", "2i", 0.3541, 0.7797, 0.7604], ["C", "2i", 0.422, 0.6326, 0.7729], ["H", "2i", -0.0596, 0.3094, 0.2875], ["H", "2i", 0.0286, 0.7255, 0.0924], ["H", "2i", 0.0789, 0.3761, 0.361], ["H", "2i", 0.0777, 0.4954, 0.7537], ["H", "2i", 0.1639, 0.9305, 0.8556], ["H", "2i", 0.1543, 0.6386, 0.3925], ["H", "2i", 0.2165, 0.1409, 0.3892], ["H", "2i", 0.2306, 0.8648, 0.5081], ["H", "2i", 0.3199, 0.6381, 0.4916], ["H", "2i", 0.3064, 0.1032, 0.9577], ["H", "2i", 0.3261, 0.8231, 0.0983], ["H", "2i", 0.4111, 0.8728, 0.6616], ["H", "2i", 0.4009, 0.6252, 0.3114], ["H", "2i", 0.4697, 0.3897, 0.3164], ["N", "2i", 0.1621, 0.417, 0.1285], ["N", "2i", 0.2752, 0.8373, 0.3065], ["N", "2i", 0.377, 0.3634, 0.9425], ["I", "2i", 0.2437, 0.2335, 0.6306]], "relaxed_in": "r²SCAN+rVV10", "starting_structure": "a measured one from the Crystallography Open Database"}, "ground_state": {"method": "r²SCAN+rVV10", "program": "dft", "energy_above_hull_meV_per_atom": 179, "magnetic_order": "none"}, "notes_on_the_results": {"notes": ["Holes, whose edge lies at a point near k = (−0.02, 0.32, 0.06): 4.44 mₑ along a, 26.3 at 17° from the normal to the ab plane and 55 at 5° from the normal to the ac plane, with a harmonic mean of 10.7. Their density-of-states mass, with all bands and valleys, is 14.7 mₑ. At the edge's own wavevector, the next band lies 0.02 eV lower. Among the states within 0.1 eV of the edge, that vertical distance falls to zero.", "The remaining notes are on the crystal's structure and ground state.", "In our tests on crystals of molecules, so narrow a gap in r²SCAN+rVV10 was typically 25 to 40% narrower than HSE06's, which may itself be too narrow."], "on_the_method": {"known_error": "We have no test on crystals of molecules or on bands as narrow as its electrons' and holes', whose masses depend strongly on the functional, and whose real carriers often hop as small polarons."}}, "run_times": {"this_property": ["r²SCAN+rVV10 single point with band energies, 6 runs (64 atoms, 3×3×3 k-mesh): from 9 s (bands at 1 k-point) to 67 s (bands at 320 k-points) on 16 vCPUs, summing to 3.9 min.", "BoltzTraP2, band interpolation and Boltzmann transport (64 atoms, 9 bands, 356 irreducible k-points): 7 s on 4 vCPUs (AMD EPYC).", "Together these used 63 vCPU-minutes."]}}